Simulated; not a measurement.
{"formula": "SrNiPtAl5", "space_group": "Imm2", "property": "relaxed structure and formation energy", "method": {"name": "r²SCAN", "program": "dft", "known_error": "On alloys and other crystals with few anions or none in our tests, it missed measured formation enthalpies by 0.05 eV per atom and volumes by 1.5% on average. Its competing phases and elements may have used any of our builds. Put on one zero, their energies agreed within 0.13 meV per atom in nine of ten, but about one magnetic run in fifty ended in another state."}, "notes": ["A learned potential took the relaxation's first steps, and DFT finished it. No distortion of lower symmetry was looked for, except any that an order of spins or orbitals brings, so the crystal may be unstable against one.", "The values with spin–orbit coupling rest on a further run, with no atom moved. All the others leave it out.", "The hull is built from a list of measured and predicted phases of these elements, in the same method. Most of those were relaxed by a learned potential and then loosely by DFT, which in a few left the potential's cell as it was.", "In our tests the cohesive energies of 22 transition metals missed by 0.4 eV per atom on average, and a compound carries its elements' errors in proportion.", "The states at the Fermi level are averaged over about 0.1 eV.", "A label such as Al1 counts that element's sites, in the structure's order.", "Our list of phases has no other structure of this formula, so none was compared."], "structure": {"cell": {"a": 4.054, "b": 7.216, "c": 9.961}, "sites": [["Sr", "2a", 0, 0, 0], ["Ni", "2b", 0, 0.5, 0.2359], ["Pt", "2b", 0, 0.5, 0.7677], ["Al", "2b", 0, 0.5, 0.0092], ["Al", "4d", 0, 0.1824, 0.6631], ["Al", "4d", 0, 0.1965, 0.3401]], "relaxed_in": "r²SCAN", "before_relaxation": {"source": "a calculated one from the Open Quantum Materials Database", "space_group": "Imm2", "cell": {"a": 4.061, "b": 7.263, "c": 9.965}, "sites": [["Sr", "2a", 0, 0, 0], ["Ni", "2b", 0, 0.5, 0.2385], ["Pt", "2b", 0, 0.5, 0.7671], ["Al", "2b", 0, 0.5, 0.0099], ["Al", "4d", 0, 0.1835, 0.6608], ["Al", "4d", 0, 0.1975, 0.3439]]}}, "values": {"formation_energy_eV_per_atom": -0.689, "energy_above_hull_meV_per_atom": 26, "cohesive_energy_eV_per_atom": 4.45, "band_gap_eV": 0.0, "states_at_fermi_level_per_eV_per_atom": 0.29, "unenhanced_sommerfeld_coefficient_mJ_per_K2_per_mol_of_atoms": 0.69, "density_g_per_cm3": 5.43, "volume_Å3_per_atom": 18.21, "magnetic_order": "none", "formation_energy_with_spin_orbit_eV_per_atom": -0.686, "band_gap_with_spin_orbit_eV": 0.0, "states_at_fermi_level_with_spin_orbit_per_eV_per_atom": 0.3, "dimensions_of_bonding": 3, "is_polar": true, "nearest_neighbours_Å": {"Ni–Al": 2.26, "Pt–Al": 2.41, "Sr–Ni": 3.32}, "neighbours": {"Sr": "2 Ni at 3.32 Å, 2 Pt at 3.35 Å, 14 Al at 3.38 to 3.67 Å and 2 Sr at 4.05 Å", "Ni": "7 Al (1 at 2.26, 2 at 2.42 and 4 at 2.52 Å) and 2 Sr at 3.32 Å", "Pt": "7 Al (1 at 2.41, 2 at 2.52 and 4 at 2.58 Å) and 2 Sr at 3.35 Å", "Al1": "1 Ni at 2.26 Å, 1 Pt at 2.41 Å (Ni–Al–Pt 180°), 8 Al (4 at 2.86 and 4 at 2.99 Å) and 2 Sr at 3.61 Å", "Al2": "1 Pt at 2.52 Å, 2 Ni at 2.52 Å, 6 Al (5 at 2.63 to 2.86 and 1 at 3.22 Å) and 3 Sr (2 at 3.46 and 1 at 3.61 Å)", "Al3": "1 Ni at 2.42 Å, 2 Pt at 2.58 Å, 6 Al at 2.83 to 3.22 Å and 3 Sr (2 at 3.38 and 1 at 3.67 Å)"}, "lowest_mixture_of_other_formulas": [{"formula": "Sr2Pt3Al8", "space_group": "P4_2/nmc", "share_of_atoms": 0.542, "formation_energy_eV_per_atom": -0.875, "structure_is_from": "OQMD"}, {"formula": "Ni2Al3", "space_group": "P-3m1", "share_of_atoms": 0.312, "formation_energy_eV_per_atom": -0.64, "structure_is_from": "the Materials Project"}, {"formula": "SrAl2", "space_group": "Imma", "share_of_atoms": 0.094, "formation_energy_eV_per_atom": -0.3, "structure_is_from": "the Materials Project"}, {"formula": "SrAl4", "space_group": "I4/mmm", "share_of_atoms": 0.052, "formation_energy_eV_per_atom": -0.26, "structure_is_from": "the Materials Project"}], "energy_above_that_mixture_meV_per_atom": 26}, "notes_on_the_results": {"notes": ["The formation energy is relative to fcc Sr (ferromagnetic in r²SCAN, unlike the real metal; the moments lower that metal by about 8 meV per Sr atom), ferromagnetic fcc Ni, fcc Pt and fcc Al.", "No lower state came from starting with parallel or opposed spins."]}, "run_times": {"relaxation_and_ground_state": ["The learned potential PET-OMat, first guess at the structure, which DFT may not use (8 atoms): 8 s on 4 vCPUs (AMD EPYC).", "r²SCAN single point, 7 runs (8 atoms): from 7 s (288 k-points, light settings) to 19 s (288 k-points, spin-polarised, light settings) on 4 vCPUs (AMD EPYC), summing to 88 s.", "r²SCAN single point, 4 runs (16 atoms, spin-polarised, light settings): from 14 s (144 k-points) to 20 s (160 k-points) on 16 vCPUs (AMD EPYC), summing to 69 s.", "r²SCAN relaxation, 2 runs (8 atoms): 8 s (576 k-points, 4 steps) and 10 s (288 k-points, 5 steps) on 16 vCPUs (AMD EPYC).", "r²SCAN single point with band energies (8 atoms, 288 k-points, bands at 244 k-points): 12 s on 16 vCPUs (AMD EPYC).", "r²SCAN single point with density of states (8 atoms, 135 k-points, 1,080-point k-mesh for the density of states): 22 s on 4 vCPUs (AMD EPYC).", "r²SCAN+SOC single point with density of states (8 atoms, 135 k-points, 1,080-point k-mesh for the density of states): 23 s on 16 vCPUs (AMD EPYC).", "Together these used 40 vCPU-minutes."]}}